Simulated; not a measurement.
{"formula": "CsPu2Cl6", "space_group": "C2/m", "property": "magnetic ground state among collinear orders", "method": {"name": "r²SCAN+U (U = 1 eV on Pu)", "program": "dft", "known_error": "Our tests don't give its error for the magnetic order of a compound of Np or Pu, and it can choose the wrong order, or give one to a crystal that really has none."}, "notes": ["The moments are spins alone, and a site's is that within a sphere whose radius is about 0.4 of its atom's shortest bond.", "The values with spin–orbit coupling rest on a further run, with no atom moved and the spins started along c. All the others leave it out. A small change in an actinide's spin doesn't show that the coupling matters little.", "In our tests, r²SCAN+U put plutonium's dihalides, Pu₂Cl₅ and Pu₂Br₅ 40 to 110 meV per atom below mixtures of the metal and the trihalide. That is doubtful, since a study of the phase diagram of Pu and PuCl₃ found no lower chloride (Los Alamos report LADC-5728).", "The moments on plutonium are the spins alone, without the orbital moment, which opposes the spin and is usually as large or larger. The real moments on plutonium, and their order, may be quite different, or they may vanish. With five 5f electrons plutonium's real moment is about 1 μB at most, and with six it is zero, so a larger spin here doesn't mean a larger real moment.", "The ground state's two gaps alone don't show whether spin–orbit coupling has inverted the bands."], "caution": "Some of these results are doubtful; see the notes after them.", "values": {"magnetic_order": "ferromagnetic", "kind_of_order_is_decided_in_this_method": false, "net_moment_μB_per_formula_unit": 11.0, "magnetisation_T": 0.36, "site_moments_μB": {"Pu": 5.12}, "with_spin_orbit": {"sizes_of_spin_moments_μB": {"Pu": 4.96}, "net_spin_moment_μB_per_formula_unit": 10.72}, "without_it_on_the_same_k_points": {"sizes_of_spin_moments_μB": {"Pu": 5.12}, "net_spin_moment_μB_per_formula_unit": 11.0}}, "structure": {"cell": {"a": 7.537, "b": 12.594, "c": 7.417, "beta": 90.04}, "sites": [["Cs", "2a", 0, 0, 0], ["Pu", "4h", 0, 0.3319, 0.5], ["Cl", "4i", 0.3575, 0, 0.3012], ["Cl", "8j", 0.1979, 0.192, 0.7177]], "relaxed_in": "r²SCAN+U (U = 1 eV on Pu)", "starting_structure": "a calculated one from the Alexandria database"}, "ground_state": {"method": "r²SCAN+U", "program": "dft", "energy_above_hull_meV_per_atom": 16}, "notes_on_the_results": {"notes": ["By their coarse meshes of k-points, the list's energies can be several meV off.", "The crystal's relaxation began in space group P-31m with 9 atoms in the primitive cell, and didn't keep that symmetry.", "The magnetic order is undecided, since the lowest states are too close to rank with confidence. One of them has opposed spins and no net moment, and the values are for another.", "This is the lowest state found from 12 collinear starts. The list's distances and energies, per Pu, are from rougher runs with fewer k-points, on the structure relaxed from parallel spins. With the full k-points, and relaxed only where that promised a gain, the best other state lies within 0.1 meV per Pu of it. The list leaves out further states, from +6.0 up.", "The electrons with a U may settle in several states, and this is the lowest that a search found in this cell. The orbitals with a U have less symmetry than the starting structure, and the atoms were free to follow. An order of f orbitals can distort a crystal far more here than it really does."]}}